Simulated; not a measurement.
{"formula": "CrV2Te6", "space_group": "C2/m", "property": "relaxed structure and formation energy", "method": {"name": "r²SCAN+rVV10", "program": "dft", "known_error": "On layered crystals in our tests, it missed measured formation enthalpies by 0.08 eV per atom and volumes by 1.9% on average. Its competing phases and elements may have used any of our builds. Put on one zero, their energies agreed within 0.13 meV per atom in nine of ten, but about one magnetic run in fifty ended in another state."}, "notes": ["A learned potential took the relaxation's first steps, and DFT finished it. No distortion of lower symmetry was looked for, except any that an order of spins or orbitals brings, so the crystal may be unstable against one.", "The values with spin–orbit coupling rest on a further run, with no atom moved and the spins started along c. All the others leave it out.", "The hull is built from a list of measured and predicted phases of these elements, in the same method. Most of those were relaxed by a learned potential and then loosely by DFT, which in a few left the potential's cell as it was.", "In our tests the cohesive energies of 22 transition metals missed by 0.4 eV per atom on average, and a compound carries its elements' errors in proportion.", "The states at the Fermi level are averaged over about 0.1 eV.", "A label such as Te1 counts that element's sites, in the structure's order.", "The formation energy is relative to antiferromagnetic bcc Cr, bcc V and trigonal Te.", "r²SCAN+rVV10 can give a metal moments that are too large, or that the real one lacks, and can choose the wrong order."], "caution": "Some of these results are doubtful; see the notes after them.", "values": {"formation_energy_eV_per_atom": -0.406, "energy_above_hull_meV_per_atom": 86, "cohesive_energy_eV_per_atom": 3.59, "band_gap_eV": 0.0, "states_at_fermi_level_per_eV_per_atom": 0.47, "unenhanced_sommerfeld_coefficient_mJ_per_K2_per_mol_of_atoms": 1.12, "density_g_per_cm3": 6.52, "volume_Å3_per_atom": 26.02, "magnetic_order": "ferromagnetic", "kind_of_order_is_decided_in_this_method": false, "net_moment_μB_per_formula_unit": 5.19, "formation_energy_with_spin_orbit_eV_per_atom": -0.406, "band_gap_with_spin_orbit_eV": 0.0, "states_at_fermi_level_with_spin_orbit_per_eV_per_atom": 0.47, "dimensions_of_bonding": 2, "is_polar": false, "nearest_neighbours_Å": {"V–Te": 2.65, "Cr–Te": 2.71}, "neighbours": {"Cr": "6 Te (4 at 2.71 and 2 at 2.73 Å) [CrTe₆ octahedron, angles 86 to 94°]", "V": "6 Te at 2.65 to 2.78 Å [VTe₆ octahedron, angles 81 to 96°]", "Te1": "2 V at 2.69 Å and 1 Cr at 2.73 Å", "Te2": "3 V (2 at 2.72 and 1 at 2.78 Å)", "Te3": "1 V at 2.65 Å and 2 Cr at 2.71 Å"}, "shortest_distances_of_other_pairs_Å": {"Cr–V": 3.64, "Cr–Cr": 3.7, "V–V": 3.7}, "lowest_mixture_of_other_formulas": [{"formula": "VTe2", "space_group": "Pa-3", "share_of_atoms": 0.667, "formation_energy_eV_per_atom": -0.547, "structure_is_by_analogy": true}, {"formula": "Cr5Te8", "space_group": "C2/m", "share_of_atoms": 0.289, "formation_energy_eV_per_atom": -0.442, "structure_is_from": "the Materials Project"}, {"formula": "Te", "share_of_atoms": 0.044}], "energy_above_that_mixture_meV_per_atom": 86}, "structure": {"cell": {"a": 14.385, "b": 3.705, "c": 9.103, "beta": 105.11}, "sites": [["Cr", "2a", 0, 0, 0], ["V", "4i", 0.3451, 0, 0.6864], ["Te", "4i", 0.0177, 0, 0.3057], ["Te", "4i", 0.2985, 0, 0.3704], ["Te", "4i", 0.3599, 0, 0.9827]], "relaxed_in": "r²SCAN+rVV10", "before_relaxation": {"source": "a calculated one, made by putting other elements into a structure from the Materials Project or the Crystallography Open Database and relaxing it with the learned potential PET-OMat", "space_group": "C2/m", "cell": {"a": 14.722, "b": 3.671, "c": 9.213, "beta": 109.9}, "sites": [["Cr", "2a", 0, 0, 0], ["V", "4i", 0.3568, 0, 0.7029], ["Te", "4i", 0.0131, 0, 0.3043], ["Te", "4i", 0.2907, 0, 0.3779], ["Te", "4i", 0.3588, 0, 0.9843]]}}, "notes_on_the_results": {"notes": ["Through its 6 Te, Cr shares edges with 2 Cr and 4 V. Through its 6 Te, V shares edges with 2 Cr and 4 V.", "The strongest bonds, judged by their lengths, form layers, and the shortest contact between those is Te–Te at 3.70 Å.", "Another structure of this formula, one from OQMD in space group C2/m too, with much the same sites, lies 18 meV per atom below the crystal. That structure has a formation energy of −0.424 eV per atom and 25.8 Å³ per atom, and is listed with 9 atoms in its primitive cell. On its own mesh of k-points, that structure's gap is zero in r²SCAN+rVV10 (a full calculation may find another magnetic order, and a gap that differs by about 1 eV).", "The magnetic order is undecided, since the lowest states are too close to rank with confidence."]}, "run_times": {"relaxation_and_ground_state": ["The learned potential PET-OMat, first guess at the structure, which DFT may not use (9 atoms): 10 s on 4 vCPUs (AMD EPYC).", "r²SCAN+rVV10 single point (9 atoms, 60 k-points, spin-polarised): 14 s on 4 vCPUs (Intel Xeon Platinum 8488C).", "r²SCAN+rVV10 relaxation (9 atoms, 180 k-points, spin-polarised, 16 steps): 53 s on 16 vCPUs (AMD EPYC).", "r²SCAN+rVV10 relaxation (9 atoms, 432 k-points, spin-polarised, 4 steps): 5 s on one H100 GPU.", "r²SCAN+rVV10 single point, 18 runs (light settings): from 20 s (9 atoms, 144 k-points) to 1.7 min (18 atoms, 72 k-points, spin-polarised) on 4 vCPUs (Intel Xeon), summing to 16 min.", "r²SCAN+rVV10 single point (36 atoms, 48 k-points, spin-polarised, light settings): 4 s on one H100 GPU.", "r²SCAN+rVV10 relaxation, 2 runs (spin-polarised): 6 s (18 atoms, 90 k-points, 7 steps) and 15 s (36 atoms, 48 k-points, 11 steps) on one H100 GPU.", "r²SCAN+rVV10 relaxation (18 atoms, 216 k-points, spin-polarised, 4 steps): 44 s on 16 vCPUs (AMD EPYC).", "r²SCAN+rVV10 single point with band energies (9 atoms, 432 k-points, bands at 282 k-points, spin-polarised): 26 s on 16 vCPUs (AMD EPYC 9R45).", "r²SCAN+rVV10 single point with density of states (9 atoms, 96 k-points, 768-point k-mesh for the density of states, spin-polarised): 1.9 min on 4 vCPUs (Intel Xeon).", "r²SCAN+rVV10+SOC single point with density of states (9 atoms, 96 k-points, 768-point k-mesh for the density of states): 6 s on one H100 GPU.", "Together these used 1.8 vCPU-hours and 37 s of an H100."]}}